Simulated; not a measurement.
{"formula": "Sr2PbO4", "space_group": "Pbam", "property": "refractive index and optical absorption", "method": {"name": "r²SCAN by independent particles, moved to HSE06's gap, without excitons, local fields, phonons or spin–orbit coupling", "program": "dft", "known_error": "In our tests on 54 crystals with direct gaps over 1.2 eV, it missed the refractive index measured below the gap by 3% on average, while Abbe numbers were about a quarter too high, and absorption near the edge was often only half the measured."}, "notes": ["If p, d or f levels of Pb form a band edge, spin–orbit coupling mixes them, which can brighten a weak or forbidden transition, though not one that parity forbids, and can shrink the spread between polarisations.", "The onsets share the error of HSE06's gap. In our tests on 150 semiconductors to which it gave 1 to 4 eV, HSE06 missed the measured gap by 0.3 eV on average, and was up to about 1 eV too narrow in ionic ones.", "The remaining notes are on the crystal's structure and ground state.", "The gap in r²SCAN is typically 20 to 30% too narrow, by our tests."], "caution": "The crystal's structure or ground state is in some doubt; see the notes after the results.", "structure": {"cell": {"a": 6.168, "b": 10.132, "c": 3.512}, "sites": [["Sr", "4g", 0.0742, 0.3191, 0], ["Pb", "2b", 0, 0, 0.5], ["O", "4g", 0.2247, 0.0508, 0], ["O", "4h", 0.1329, 0.8072, 0.5]], "relaxed_in": "r²SCAN", "starting_structure": "a measured one from the Crystallography Open Database"}, "values": {"refractive_index_at_long_wavelengths": 2.04, "electronic_permittivity": 4.16, "refractive_index_at_589_nm": 2.13, "refractive_index_at_589_nm_by_polarisation": {"along a": 2.1, "along b": 2.15, "along c": 2.14}, "birefringence_at_long_wavelengths": 0.043, "birefringence_at_589_nm": 0.051, "abbe_number": 13, "onset_of_direct_absorption_at_1_per_μm_eV": 2.94, "onset_above_band_gap_eV": 0.31, "onset_of_direct_absorption_at_10_per_μm_eV": 3.5, "direct_absorption_at_589_nm_per_μm": 0, "efficiency_of_an_ideal_solar_cell_0.5_μm_thick_by_direct_absorption_percent": 4.8}, "measured": ["The measured optical gap is about 1.75 eV, at room temperature, by diffuse reflectance, on a powder, taken here to be of the form with space group Pbam (Zhao et al., “A new Pb(IV)-based photocathode material Sr₂PbO₄ with good light harvesting ability”).", "A measured optical gap includes the effect of vibrations, which usually narrow it, by as much as 1 eV in the widest gaps. The exciton's binding lowers it too, and only some calculations include that. It can lie above a calculated one where the gap is indirect or forbidden, or where it is read from a Tauc plot, which depends on the kind of transition that is assumed."], "ground_state": {"method": "r²SCAN", "program": "dft", "energy_above_hull_meV_per_atom": 0, "magnetic_order": "none"}, "notes_on_the_results": {"notes": ["Every transition is moved up by 0.78 eV, which makes the least direct gap 2.84 eV, as in HSE06. The band gap in HSE06 is 2.63 eV, and without phonons nothing is absorbed between the two.", "The transition across r²SCAN's least direct gap, at Γ, is forbidden or nearly so: its Kane energy 2|p|²/m is under 0.01 eV. The first transition at that point whose mean Kane energy is 1 eV or more lies 0.07 eV higher.", "Some polarisation reaches 1 per μm at 2.91 eV, and at 3.09 eV all of them do, a spread of 0.18 eV. By axis, it is first reached at 2.99 eV along a, 2.91 eV along b and 3.09 eV along c.", "Up to 10 eV, the mean ε₂, smoothed, has peaks of 2.5 at 4.5 eV, 4.8 at 6.9 eV and 4.5 at 9.4 eV.", "Sunlight (AM1.5G) offers 4.7 mA/cm² above the band gap of 2.63 eV, of which a film 500 nm thick on a mirror, with no reflection at its front, absorbs 2.2 by direct transitions. With only the radiative loss of a perfect absorber with that gap, a film's efficiency would be 4.8%.", "The remaining notes are on the crystal's structure and ground state.", "Learned potentials relaxed some other structures of this formula and put them higher, and DFT didn't calculate them, so one may still be lower."]}, "run_times": {"this_property": ["HSE06 single point (14 atoms, 48 k-points): 15 s on 16 vCPUs (Intel Xeon).", "r²SCAN single point with independent-particle optics, 2 runs (14 atoms, 72 k-points): 10 s (1 k-point for the optics, 42 empty bands) and 2.8 min (66 empty bands) on 4 vCPUs (AMD EPYC).", "Together these used 16 vCPU-minutes."]}}